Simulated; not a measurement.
{"formula": "SrLaCuS3", "space_group": "Cmcm", "property": "orbital make-up of the electronic states", "method": {"name": "r²SCAN, with Löwdin's projections of the states", "program": "our DFT code", "known_error": "In our tests on 61 crystals, our DFT code and VASP agreed within 0.05 eV on a centre and 1 point on a share nine times in ten, but another choice of orbitals often changes a share by 10 to 60% of itself, and typically moves a centre by 0.1 eV, or by 0.3 for an early metal's d and 0.7 for a metal's p."}, "notes": ["Our DFT code projects the states on free atoms' orbitals, made orthogonal by Löwdin's method, and our own script averages over energy, so counts and shares are approximate.", "A shell's centre is the mean energy of the middle 80% of its filled states, over all its element's atoms, and its marks are the means around their 10% and 90% points. Its count includes its share of the bonds, so a formally empty shell has one too.", "Energies are from the valence-band top, and states are counted down to −12 eV, or −17 for La 5d and S 3p. A shell may have gaps between its marks, so its centre is a mean and needn't be a level. Weight in a distant band can pull a mark far out, and the centre too.", "The shares of the highest filled and the lowest empty state are means over any states that are degenerate with them. Those within 0.3 eV can differ, since a flatter band nearby can outweigh that state.", "The rest of the states lies in shells that aren't named, such as most elements' outer s, or in no orbital, as between the atoms. Most metals' empty p shells aren't projected on, so their neighbours' counts and shares take in part of that weight.", "The empty d shell of Sr is projected on for the shares, and not for the counts.", "The d shells of Sr and La are wide enough to take in part of the neighbours' states, so their weight in the filled states can be too high.", "The f shell of La is empty in the free atom, so its count is mixed in from other states, and its weight in the filled states depends much on the projection.", "The remaining notes are on the crystal's structure and ground state.", "r²SCAN puts Cu's and Ag's filled d levels too high, so such a compound's gap is typically 0.6 to 1.1 eV too narrow, and can close."], "caution": "The crystal's structure or ground state is in some doubt; see the notes after the results.", "structure": {"cell": {"a": 4.055, "b": 12.969, "c": 10.869}, "sites": [["Sr", "4c", 0, 0.2509, 0.25], ["La", "4a", 0, 0, 0], ["Cu", "4c", 0, 0.5278, 0.25], ["S", "4c", 0, 0.9242, 0.25], ["S", "8f", 0, 0.3598, 0.5833]], "relaxed_in": "r²SCAN", "starting_structure": "a calculated one from the Open Quantum Materials Database"}, "values": {"filled_shells": {"La 5d": {"electrons_per_atom": 1.9, "centre_eV": null, "lower_mark_eV": null, "upper_mark_eV": -0.8}, "La 4f": {"electrons_per_atom": 0.2, "centre_eV": -1.49, "lower_mark_eV": -4.0, "upper_mark_eV": -0.3}, "Cu 3d": {"electrons_per_atom": 9.7, "centre_eV": -1.59, "lower_mark_eV": -3.1, "upper_mark_eV": -0.4}, "S 3p": {"electrons_per_atom": 5.0, "centre_eV": -2.49, "lower_mark_eV": -4.0, "upper_mark_eV": -0.6}}, "shares_within_0.3_eV_of_the_valence_band_top_percent": {"Cu 3d": 46, "S 3p": 45, "La 5d": 3, "La 4f": 3, "Sr 4d": 2, "the rest": 2}, "shares_within_0.3_eV_of_the_conduction_band_bottom_percent": {"La 5d": 57, "Sr 4d": 24, "S 3p": 7, "Cu 3d": 4, "La 4f": 2, "the rest": 5}, "shares_of_the_highest_filled_state_percent": {"S 3p": 51, "Cu 3d": 44, "La 4f": 4, "Sr 4d": 1, "the rest": 1}, "shares_of_the_lowest_empty_state_percent": {"La 5d": 56, "Sr 4d": 26, "Cu 3d": 7, "S 3p": 7, "the rest": 5}}, "ground_state": {"method": "r²SCAN", "program": "our DFT code", "energy_above_hull_meV_per_atom": 33, "magnetic_order": "none"}, "notes_on_the_results": {"notes": ["Part of La 5d lies far down, among the s bands, which pull its lower mark down to −12.0 eV, and can pull its centre too, which comes out at −3.63 eV, so neither is given as a value.", "The remaining notes are on the crystal's structure and ground state.", "The crystal lies 33 meV per atom above another structure of this formula, one from the Materials Project in space group Pnma."]}, "run_times": {"this_property": ["Our DFT code, r²SCAN single point with density of states, 2 runs (12 atoms, 147 k-points, 980-point k-mesh for the density of states): 29 to 31 s each on 16 vCPUs (AMD EPYC).", "Of these, the runs added for the analysis of the shells (methods run: r²SCAN) used 7.7 vCPU-minutes.", "Of these, the runs added for the analysis of the band edges (methods run: r²SCAN) used 8.3 vCPU-minutes.", "A calculation may also rest on runs that weren't added for it."]}}